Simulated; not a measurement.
{"formula": "MoCr2C", "space_group": "Cmcm", "property": "magnetic ground state among collinear orders", "method": {"name": "r²SCAN", "program": "dft", "known_error": "On metals of V to Ni other than oxides and halides in our tests, it told rightly whether a magnet has a net moment or is an antiferromagnet in 82 of 96, made strong magnets' net moments 14% too large on average, and gave moments to 13 of 22 that have no magnetic order. Its competing phases and elements may have used one too. Put on one zero, their energies agreed within 0.13 meV per atom in nine of ten, but about one magnetic run in fifty ended in another state."}, "notes": ["r²SCAN puts the magnetic metals Cr, Fe and Co too low in energy beside many of their compounds, so one that has been made can seem unstable, most of all where that element is among its competing phases."], "values": {"magnetic_order": "none", "kind_of_order_is_decided_in_this_method": true, "net_moment_μB_per_formula_unit": 0.0}, "structure": {"cell": {"a": 2.923, "b": 8.537, "c": 6.708}, "sites": [["Mo", "4c", 0, 0.0602, 0.25], ["Cr", "8f", 0, 0.3503, 0.0589], ["C", "4c", 0, 0.7661, 0.25]], "relaxed_in": "r²SCAN", "starting_structure": "a calculated one from the Alexandria database"}, "ground_state": {"method": "r²SCAN", "program": "dft", "energy_above_hull_meV_per_atom": 162}, "notes_on_the_results": {"notes": ["No lower state came from starting with parallel or opposed spins."]}}